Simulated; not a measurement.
{"series": "Ions by the loss of OiPr from M(NH2)(OiPr), in the gas", "what_changes": "the central atom, M", "about": "These values are gathered from the members' own records, and the series may have further members that aren't given here. A pair of members is compared in the methods that have both. The methods disagree on it if two put it in opposite orders, each by more than any stated margin, and it's otherwise too close to tell if one is within that margin. Signs are counted likewise. A percentage is null where the mean size is within the margin. Agreement between methods doesn't show that they're right.", "quantities": [{"quantity": "the threshold at 0 K of dissociative attachment, with the electron on what is lost, in eV", "methods_and_checks": ["A threshold is the least energy that an electron has to bring for the parts at rest, with no barrier or resonance calculated, and a negative one means that the step gives out energy. Single points in PySCF, in a triple-zeta basis with diffuse functions (quadruple zeta for CCSD(T)), on ωB97X-D3(BJ) structures, with a shared spin–orbit shift and, unless the value is vertical, zero-point energy. A member may never have been made. Each ion has the lowest form that any start reached. Other isomers weren't searched for, and may lie lower. Thresholds of attachment aren't checked against measurements."], "members": [{"member": "e⁻ + Mg(NH2)(OiPr) → Mg(NH2) + OiPr⁻", "ωB97M-V": 2.48, "PBE0-D3(BJ)": 2.26, "r²SCAN-D4": 2.22, "B2GP-PLYP-D3(BJ)": 2.41, "CCSD(T)": 2.48}, {"member": "e⁻ + Se(NH2)(OiPr) → Se(NH2) + OiPr⁻", "ωB97M-V": 0.53, "PBE0-D3(BJ)": 0.54, "r²SCAN-D4": 0.45, "B2GP-PLYP-D3(BJ)": 0.53, "CCSD(T)": 0.58}], "agreement": {"margin": 0.05, "all methods": {"on_each_member's_sign": {"agree": 2, "disagree": 0}, "on_each_pair's_order": {"agree": 1, "disagree": 0}}, "PBE0-D3(BJ) against ωB97M-V": {"on_each_member's_sign": {"agree": 2, "disagree": 0}, "on_each_pair's_order": {"agree": 1, "disagree": 0}, "mean_difference": -0.105, "mean_absolute_difference_as_percent_of_the_mean_size": 7.6, "mean_absolute_difference_in_changes_between_members_as_percent_of_their_mean_size": 11.8}, "r²SCAN-D4 against ωB97M-V": {"on_each_member's_sign": {"agree": 2, "disagree": 0}, "on_each_pair's_order": {"agree": 1, "disagree": 0}, "mean_difference": -0.17, "mean_absolute_difference_as_percent_of_the_mean_size": 11.3, "mean_absolute_difference_in_changes_between_members_as_percent_of_their_mean_size": 9.2}, "B2GP-PLYP-D3(BJ) against ωB97M-V": {"on_each_member's_sign": {"agree": 2, "disagree": 0}, "on_each_pair's_order": {"agree": 1, "disagree": 0}, "mean_difference": -0.035, "mean_absolute_difference_as_percent_of_the_mean_size": 2.3, "mean_absolute_difference_in_changes_between_members_as_percent_of_their_mean_size": 3.6}, "CCSD(T) against ωB97M-V": {"on_each_member's_sign": {"agree": 2, "disagree": 0}, "on_each_pair's_order": {"agree": 1, "disagree": 0}, "mean_difference": 0.025, "mean_absolute_difference_as_percent_of_the_mean_size": 1.7, "mean_absolute_difference_in_changes_between_members_as_percent_of_their_mean_size": 2.6}}}, {"quantity": "the threshold at 0 K of dissociative ionisation, in eV", "methods_and_checks": ["A threshold is the least energy that an electron has to bring for the parts at rest, with no barrier or resonance calculated, and a negative one means that the step gives out energy. Single points in PySCF, in a triple-zeta basis with diffuse functions (quadruple zeta for CCSD(T)), on ωB97X-D3(BJ) structures, with a shared spin–orbit shift and, unless the value is vertical, zero-point energy. A member may never have been made. Each ion has the lowest form that any start reached. Other isomers weren't searched for, and may lie lower. The check that follows covers only the members that are marked as within it. On 16 measured thresholds of dissociative ionisation (of halomethanes, three hydrides and three carbonyls), ωB97M-V is off by a mean of 0.25 eV (2.1%), which passes the limit of 3% that was set beforehand, as do its trends."], "members": [{"member": "e⁻ + Mg(NH2)(OiPr) → Mg(NH2)⁺ + OiPr + 2 e⁻", "ωB97M-V": 11.18, "PBE0-D3(BJ)": 11.09, "r²SCAN-D4": 11.08, "B2GP-PLYP-D3(BJ)": 11.31, "CCSD(T)": 11.39}, {"member": "e⁻ + Se(NH2)(OiPr) → Se(NH2)⁺ + OiPr + 2 e⁻", "note": "In ωB97M-V, Se(NH2)⁺ is a mixture of spins (⟨S²⟩ is 0.27, against 0.00 for a pure singlet), and no energy is corrected for that.", "ωB97M-V": 10.79, "PBE0-D3(BJ)": 10.76, "r²SCAN-D4": 10.72, "B2GP-PLYP-D3(BJ)": 10.86, "CCSD(T)": 10.89}], "agreement": {"margin": 0.05, "all methods": {"on_each_member's_sign": {"agree": 2, "disagree": 0}, "on_each_pair's_order": {"agree": 1, "disagree": 0}}, "PBE0-D3(BJ) against ωB97M-V": {"on_each_member's_sign": {"agree": 2, "disagree": 0}, "on_each_pair's_order": {"agree": 1, "disagree": 0}, "mean_difference": -0.06, "mean_absolute_difference_as_percent_of_the_mean_size": 0.5, "mean_absolute_difference_in_changes_between_members_as_percent_of_their_mean_size": 15.4}, "r²SCAN-D4 against ωB97M-V": {"on_each_member's_sign": {"agree": 2, "disagree": 0}, "on_each_pair's_order": {"agree": 1, "disagree": 0}, "mean_difference": -0.085, "mean_absolute_difference_as_percent_of_the_mean_size": 0.8, "mean_absolute_difference_in_changes_between_members_as_percent_of_their_mean_size": 7.7}, "B2GP-PLYP-D3(BJ) against ωB97M-V": {"on_each_member's_sign": {"agree": 2, "disagree": 0}, "on_each_pair's_order": {"agree": 1, "disagree": 0}, "mean_difference": 0.1, "mean_absolute_difference_as_percent_of_the_mean_size": 0.9, "mean_absolute_difference_in_changes_between_members_as_percent_of_their_mean_size": 15.4}, "CCSD(T) against ωB97M-V": {"on_each_member's_sign": {"agree": 2, "disagree": 0}, "on_each_pair's_order": {"agree": 1, "disagree": 0}, "mean_difference": 0.155, "mean_absolute_difference_as_percent_of_the_mean_size": 1.4, "mean_absolute_difference_in_changes_between_members_as_percent_of_their_mean_size": 28.2}}}, {"quantity": "the threshold at 0 K of dissociative attachment, with the electron on what remains, in eV", "methods_and_checks": ["A threshold is the least energy that an electron has to bring for the parts at rest, with no barrier or resonance calculated, and a negative one means that the step gives out energy. Single points in PySCF, in a triple-zeta basis with diffuse functions (quadruple zeta for CCSD(T)), on ωB97X-D3(BJ) structures, with a shared spin–orbit shift and, unless the value is vertical, zero-point energy. A member may never have been made. Each ion has the lowest form that any start reached. Other isomers weren't searched for, and may lie lower. Thresholds of attachment aren't checked against measurements."], "members": [{"member": "e⁻ + Mg(NH2)(OiPr) → Mg(NH2)⁻ + OiPr", "ωB97M-V": 3.12, "PBE0-D3(BJ)": 2.89, "r²SCAN-D4": 2.98, "B2GP-PLYP-D3(BJ)": 3.23, "CCSD(T)": 3.22}, {"member": "e⁻ + Se(NH2)(OiPr) → Se(NH2)⁻ + OiPr", "ωB97M-V": 0.94, "PBE0-D3(BJ)": 0.91, "r²SCAN-D4": 0.84, "B2GP-PLYP-D3(BJ)": 1.0, "CCSD(T)": 1.0}], "agreement": {"margin": 0.05, "all methods": {"on_each_member's_sign": {"agree": 2, "disagree": 0}, "on_each_pair's_order": {"agree": 1, "disagree": 0}}, "PBE0-D3(BJ) against ωB97M-V": {"on_each_member's_sign": {"agree": 2, "disagree": 0}, "on_each_pair's_order": {"agree": 1, "disagree": 0}, "mean_difference": -0.13, "mean_absolute_difference_as_percent_of_the_mean_size": 6.4, "mean_absolute_difference_in_changes_between_members_as_percent_of_their_mean_size": 9.2}, "r²SCAN-D4 against ωB97M-V": {"on_each_member's_sign": {"agree": 2, "disagree": 0}, "on_each_pair's_order": {"agree": 1, "disagree": 0}, "mean_difference": -0.12, "mean_absolute_difference_as_percent_of_the_mean_size": 5.9, "mean_absolute_difference_in_changes_between_members_as_percent_of_their_mean_size": 1.8}, "B2GP-PLYP-D3(BJ) against ωB97M-V": {"on_each_member's_sign": {"agree": 2, "disagree": 0}, "on_each_pair's_order": {"agree": 1, "disagree": 0}, "mean_difference": 0.085, "mean_absolute_difference_as_percent_of_the_mean_size": 4.2, "mean_absolute_difference_in_changes_between_members_as_percent_of_their_mean_size": 2.3}, "CCSD(T) against ωB97M-V": {"on_each_member's_sign": {"agree": 2, "disagree": 0}, "on_each_pair's_order": {"agree": 1, "disagree": 0}, "mean_difference": 0.08, "mean_absolute_difference_as_percent_of_the_mean_size": 3.9, "mean_absolute_difference_in_changes_between_members_as_percent_of_their_mean_size": 1.8}}}]}